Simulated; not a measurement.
{"formula": "La4Ni3Sb8", "space_group": "I-42m", "property": "Mössbauer parameters", "of": {"nucleus": "121Sb"}, "method": {"name": "r²SCAN+rVV10", "program": "dft", "known_error": "In our tests its isomer shifts missed 16 measured ones by 0.5 mm/s on average, and its quadrupole couplings missed 83 measured ones of various elements, three of them Sb's, by 10% in the median."}, "notes": ["The parameters are for atoms at rest. Velocities are for the γ ray of 37.13 keV. The coupling is eQVzz, for the ground level's tabulated quadrupole moment Q of −543 mb (Stone, IAEA, INDC(NDS)-0833, 2021). A site's number counts its element's sites in the structure's order.", "The isomer shift is against InSb, from the density at the nucleus by a straight line that is fitted to the measured shifts of 16 sites. In our tests that line put InSb itself at +0.47 mm/s, and not at zero. How well it ranks similar crystals hasn't been tested.", "Spin–orbit coupling is left out, which can move the gradients at and beside Sb. In our tests it moved some heavy elements' by next to nothing, and Bi's in Bi₂Se₃ by over half."], "values": {"sites": {"Sb1": {"isomer_shift_mm_per_s": -1.16, "quadrupole_coupling_mm_per_s": 18.08, "Vzz_1e21_V_per_m2": -41.2, "asymmetry": 0, "Vzz_axis": "along c"}, "Sb2": {"isomer_shift_mm_per_s": -0.98, "quadrupole_coupling_mm_per_s": 17.79, "Vzz_1e21_V_per_m2": -40.6, "asymmetry": 0.03, "Vzz_axis": "along c"}, "Sb3": {"isomer_shift_mm_per_s": 1.2, "quadrupole_coupling_mm_per_s": -4.19, "Vzz_1e21_V_per_m2": 9.56, "asymmetry": 0.06, "Vzz_axis": "at 66° to its shortest bond (to Ni)"}}, "mean_isomer_shift_mm_per_s": 0.06}, "structure": {"cell": {"a": 6.219, "c": 19.925}, "sites": [["La", "8i", 0.2491, 0.2491, 0.12], ["Ni", "2a", 0, 0, 0], ["Ni", "4c", 0, 0.5, 0], ["Sb", "4d", 0, 0.5, 0.25], ["Sb", "4e", 0, 0, 0.2497], ["Sb", "8i", 0.2447, 0.2447, 0.44]], "relaxed_in": "r²SCAN+rVV10", "starting_structure": "a calculated one, made by putting other elements into a structure from the Materials Project or the Crystallography Open Database and relaxing it with the learned potential PET-OMat"}, "ground_state": {"method": "r²SCAN+rVV10", "program": "dft", "energy_above_hull_meV_per_atom": 15, "magnetic_order": "none"}, "notes_on_the_results": {"notes": ["By Löwdin's projections, Sb1's valence shell holds 1.67 s and 3.38 p electrons, of which the p orbital along the axis of Vzz holds 1.40 electrons, and the two across it 0.99 each on average; Sb2's valence shell holds 1.66 s and 3.41 p electrons, of which the p orbital along the axis of Vzz holds 1.40 electrons, and the two across it 1.00 each on average; Sb3's valence shell holds 1.57 s and 3.70 p electrons, of which the p orbital along the axis of Vzz holds 1.20 electrons, and the two across it 1.25 each on average. These counts move charge from anions to cations, so they compare only between sites with like neighbours, and to about 0.03 electron. In our tests such counts followed large changes of a gradient, but not always those of about 10%. In a few test crystals an s electron was worth about −19 mm/s of shift, and a p electron +1."]}, "run_times": {"this_property": ["r²SCAN+rVV10 single point with electric field gradients, 2 runs (15 atoms): 29 s (243 k-points) and 46 s (512 k-points) on 16 vCPUs (AMD EPYC).", "r²SCAN+rVV10 single point (15 atoms, 243 k-points): 44 s on 16 vCPUs (AMD EPYC).", "Together these used 32 vCPU-minutes."]}}